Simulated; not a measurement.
{"formula": "TiFe6Al5", "space_group": "C2/m", "property": "electric field gradients and quadrupole couplings", "method": {"name": "r²SCAN", "program": "dft", "known_error": "In our tests on 74 crystals, none a known magnet or with a U, 83 quadrupole couplings lay typically 10% from the measured ones, but small ones can be far off, and in four salts with nearly degenerate d orbitals Fe's Mössbauer splittings were mostly 1.6 to 3 times too large."}, "notes": ["The gradients are for atoms at rest. Vzz is the tensor's principal value of largest size. A coupling is the size of eQVzz/h, for the isotope's tabulated quadrupole moment Q (Stone, IAEA, INDC(NDS)-0833, 2021). A site's number counts its element's sites in the structure's order.", "The gradients are those of the magnetic state, whose order, uneven filling of the orbitals or slight distortion can give a site a gradient or an asymmetry that the structure's symmetry forbids. Where it makes a site's atoms differ, the largest is given. An NQR line leaves out the hyperfine field of that order, which would split it.", "The remaining notes are on the crystal's structure and ground state.", "r²SCAN puts the magnetic metals Cr, Fe and Co too low in energy beside many of their compounds, so one that has been made can seem unstable, most of all where that element is among its competing phases.", "r²SCAN can give a metal moments that are too large, or that the real one lacks, and can choose the wrong order."], "caution": "Some of these results are doubtful; see the notes after them.", "structure": {"cell": {"a": 12.657, "b": 5.89, "c": 4.091, "beta": 104.71}, "sites": [["Ti", "2a", 0, 0, 0], ["Fe", "4h", 0, 0.2506, 0.5], ["Fe", "8j", 0.1763, 0.2509, 0.1409], ["Al", "2b", 0, 0.5, 0], ["Al", "4i", 0.1587, 0, 0.6281], ["Al", "4i", 0.3421, 0, 0.37]], "relaxed_in": "r²SCAN", "starting_structure": "a calculated one from the Alexandria database"}, "values": {"sites": {"Ti": {"Vzz_1e21_V_per_m2": 1.28, "asymmetry": 0.51, "isotope": "49Ti", "quadrupole_coupling_size_MHz": 7.64, "highest_NQR_line_MHz": 1.59}, "Fe1": {"Vzz_1e21_V_per_m2": 0.7, "asymmetry": 0.63}, "Fe2": {"Vzz_1e21_V_per_m2": -1.44, "asymmetry": 0.79}, "Al1": {"Vzz_1e21_V_per_m2": 1.52, "asymmetry": 0.82, "Vzz_axis": "at 88° to its shortest bond (to Fe)", "isotope": "27Al", "quadrupole_coupling_size_MHz": 5.37, "highest_NQR_line_MHz": 1.46}, "Al2": {"Vzz_1e21_V_per_m2": -0.74, "asymmetry": 0.28, "Vzz_axis": "at 44° to its shortest bond (to Fe)", "isotope": "27Al", "quadrupole_coupling_size_MHz": 2.63, "highest_NQR_line_MHz": 0.778}, "Al3": {"Vzz_1e21_V_per_m2": 0.58, "asymmetry": 0.55, "Vzz_axis": "at 74° to its shortest bond (to Fe)", "isotope": "27Al", "quadrupole_coupling_size_MHz": 2.06, "highest_NQR_line_MHz": 0.586}}}, "ground_state": {"method": "r²SCAN", "program": "dft", "energy_above_hull_meV_per_atom": 71, "magnetic_order": "antiferromagnetic"}, "notes_on_the_results": {"notes": ["By Löwdin's projections, Al1's p orbital along the axis of Vzz holds 0.78 electrons, and the two across it 0.89 each on average; Al2's p orbital along the axis of Vzz holds 0.90 electrons, and the two across it 0.84 each on average; Al3's p orbital along the axis of Vzz holds 0.81 electrons, and the two across it 0.83 each on average. These counts move charge from anions to cations, so they compare only between sites with like neighbours, and to about 0.03 electron. In our tests an imbalance of under 0.2 electron followed the gradient poorly.", "At Ti, Fe1 and Fe2, a coarser mesh of k-points may change the gradient by up to a quarter, or by 0.04 × 10²¹ V/m² where it is small.", "Where the asymmetry is near 1, Vzz's sign and axis say little.", "The remaining notes are on the crystal's structure and ground state.", "The crystal's relaxation began in space group Immm with 12 atoms in the primitive cell, and didn't keep that symmetry.", "Against the structure on which the magnetic orders were first compared, the lowest one's relaxation strains the crystal by up to 3.7% and shifts atoms by up to 0.14 Å."]}, "run_times": {"this_property": ["r²SCAN single point with electric field gradients, 2 runs (24 atoms, spin-polarised): 80 s (288 k-points) and 3.1 min (768 k-points) on 16 vCPUs (AMD EPYC).", "r²SCAN single point (24 atoms, 384 k-points, spin-polarised): 2.1 min on 16 vCPUs (AMD EPYC).", "Together these used 1.7 vCPU-hours."]}}